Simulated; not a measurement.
{"formula": "K3La3HfTe8", "space_group": "R-3m", "property": "orbital make-up of the electronic states", "method": {"name": "r²SCAN+rVV10, with Löwdin's projections of the states", "program": "our DFT code", "known_error": "In our tests on 61 crystals, our DFT code and VASP agreed within 0.05 eV on a centre and 1 point on a share nine times in ten, but another choice of orbitals often changes a share by 10 to 60% of itself, and typically moves a centre by 0.1 eV, or by 0.3 for an early metal's d and 0.7 for a metal's p."}, "notes": ["Our DFT code projects the states on free atoms' orbitals, made orthogonal by Löwdin's method, and our own script averages over energy, so counts and shares are approximate.", "A shell's centre is the mean energy of the middle 80% of its filled states, over all its element's atoms, and its marks are the means around their 10% and 90% points. Its count includes its share of the bonds, so a formally empty shell has one too.", "Energies are from the valence-band top, and states are counted down to −12 eV, or −17 for K 3p, La 5d, Hf 5d, Te 5s and Te 5p. A shell may have gaps between its marks, so its centre is a mean and needn't be a level. Weight in a distant band can pull a mark far out, and the centre too.", "The shares of the highest filled and the lowest empty state are means over any states that are degenerate with them. Those within 0.3 eV can differ, since a flatter band nearby can outweigh that state.", "The rest of the states lies in shells that aren't named, such as most elements' outer s, or in no orbital, as between the atoms. Most metals' empty p shells aren't projected on, so their neighbours' counts and shares take in part of that weight.", "The d shell of La is wide enough to take in part of the neighbours' states, so its weight in the filled states can be too high.", "The f shell of La is empty in the free atom, so its count is mixed in from other states, and its weight in the filled states depends much on the projection.", "These states are calculated without spin–orbit coupling, which would split Hf 5d and Te 5p.", "The remaining notes are on the crystal's structure and ground state.", "The gap in r²SCAN+rVV10 is typically 20 to 30% too narrow, by our tests.", "With spin–orbit coupling a gap in r²SCAN+rVV10 is usually too narrow, so it needn't be nearer the real one than the gap without."], "structure": {"cell": {"a": 9.109, "c": 24.67}, "sites": [["K", "9d", 0.5, 0, 0.5], ["La", "9e", 0.5, 0, 0], ["Hf", "3a", 0, 0, 0], ["Te", "6c", 0, 0, 0.259], ["Te", "18h", 0.1526, 0.8474, 0.0686]], "relaxed_in": "r²SCAN+rVV10", "starting_structure": "a calculated one from the Alexandria database"}, "values": {"filled_shells": {"K 3p": {"electrons_per_atom": 6.0, "centre_eV": -13.56, "lower_mark_eV": -13.6, "upper_mark_eV": -13.5}, "La 5d": {"electrons_per_atom": 1.8, "centre_eV": null, "lower_mark_eV": null, "upper_mark_eV": -0.9}, "La 4f": {"electrons_per_atom": 0.2, "centre_eV": -0.85, "lower_mark_eV": -3.1, "upper_mark_eV": -0.3}, "Hf 5d": {"electrons_per_atom": 2.6, "centre_eV": null, "lower_mark_eV": null, "upper_mark_eV": -1.4}, "Te 5s": {"electrons_per_atom": 1.7, "centre_eV": -9.91, "lower_mark_eV": -10.3, "upper_mark_eV": -9.4}, "Te 5p": {"electrons_per_atom": 4.7, "centre_eV": -1.5, "lower_mark_eV": -2.6, "upper_mark_eV": -0.5}}, "shares_within_0.3_eV_of_the_valence_band_top_percent": {"Te 5p": 89, "La 4f": 5, "La 5d": 3, "Hf 5d": 1, "the rest": 2}, "shares_within_0.3_eV_of_the_conduction_band_bottom_percent": {"La 5d": 46, "Hf 5d": 33, "Te 5p": 10, "La 4f": 2, "Te 5s": 1, "the rest": 8}, "shares_of_the_highest_filled_state_percent": {"Te 5p": 91, "La 4f": 8, "the rest": 1}, "shares_of_the_lowest_empty_state_percent": {"La 5d": 54, "Hf 5d": 29, "Te 5p": 8, "Te 5s": 1, "the rest": 8}}, "ground_state": {"method": "r²SCAN+rVV10", "program": "our DFT code", "energy_above_hull_meV_per_atom": 45, "magnetic_order": "none"}, "notes_on_the_results": {"notes": ["Part of La 5d lies far down, among the s bands, which pull its lower mark down to −8.7 eV, and can pull its centre too, which comes out at −2.29 eV, so neither is given as a value.", "Part of Hf 5d lies far down, among the s bands, which pull its lower mark down to −7.4 eV, and can pull its centre too, which comes out at −2.26 eV, so neither is given as a value.", "The highest energy at which K 3p holds most of the states is −13.51 eV, and the next band begins 0.55 eV above that."]}, "run_times": {"this_property": ["Our DFT code, r²SCAN+rVV10 single point with density of states (15 atoms, 4×4×4 k-mesh, 8×8×8 k-mesh for the density of states): 36 s on 16 vCPUs (AMD EPYC)."]}}